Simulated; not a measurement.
{"formula": "TaFeRuAl", "space_group": "F-43m", "property": "Pockels effect", "method": {"name": "r²SCAN perturbation theory for χ⁽²⁾, the Raman tensors, the Born charges and the vibrations at Γ, in a clamped cell at 0 K and at low optical frequency", "program": "The DFT code, with our own scripts for combining those by Veithen, Gonze and Ghosez's formula", "known_error": "The error of these figures isn't known, since our tests against measurement counted no such run."}, "notes": ["A direction in square brackets is a lattice vector's.", "The values leave out spin–orbit coupling.", "The remaining notes are on the crystal's structure and ground state.", "r²SCAN puts the magnetic metals Cr, Fe and Co too low in energy beside many of their compounds, so one that has been made can seem unstable, most of all where that element is among its competing phases.", "In an intermetallic compound, boride, carbide or silicide of a transition metal, the gap in r²SCAN can be too wide as well as too narrow."], "caution": "Some of these results are doubtful; see the notes after them.", "values": {"largest_r_pm_per_V": null, "largest_n3r_pm_per_V": null, "largest_n3r_over_the_permittivity_along_the_field_pm_per_V": null}, "structure": {"cell": {"a": 6.023}, "sites": [["Ta", "4a", 0, 0, 0], ["Fe", "4c", 0.25, 0.25, 0.25], ["Ru", "4d", 0.75, 0.75, 0.75], ["Al", "4b", 0.5, 0.5, 0.5]], "relaxed_in": "r²SCAN", "starting_structure": "a calculated one from the Open Quantum Materials Database"}, "ground_state": {"method": "r²SCAN", "program": "dft", "energy_above_hull_meV_per_atom": 31, "magnetic_order": "none"}, "notes_on_the_results": {"notes": ["This run failed a check, so its figures are only in these notes, as calculated, and aren't given as values. In r²SCAN the least direct gap is only 0.68 eV, under our limit of 0.7 eV, below which a response of third order depends strongly on the gap, and may not be converged.", "The electrons' response keeps r²SCAN's own gap, which is about 0.5 eV on its k-mesh, though a mesh can miss the band edges. The cell is clamped, as above its acoustic resonances, so the part that a piezoelectric strain adds is left out.", "r in pm/V, with its electrons' and its ions' parts in brackets, and x, y and z along a, b and c: r₄₁ = −0.06 (−0.01, −0.06), and symmetry gives the rest.", "The largest coefficient for any polarisation of the light and direction of the field is 0.07 pm/V, for light polarised along [111] and a field along [111]. The clamped permittivity along that field is 50.5.", "Of that coefficient, taken as positive, the electrons give +0.01 pm/V and the ions +0.07. The ions' largest parts come from the vibrations at 197 cm⁻¹ (+0.09 pm/V, with its kinetic energy 49% on Ta, 29% on Ru and 20% on Fe), 281 cm⁻¹ (−0.04 pm/V, with 61% on Fe and 39% on Ru) and 325 cm⁻¹ (+0.02 pm/V, with 91% on Al).", "The electrons' refractive index n at low frequency is 5.284. A field E changes the refractive index n by −n³rE/2.", "The product n³r reaches 10.8 pm/V, for about the same light and field as r.", "The ratio of n³r to the clamped permittivity along the field reaches 0.21 pm/V, for about the same light and field as r."]}, "run_times": {"this_property": ["r²SCAN DFPT Raman tensors and χ⁽²⁾ with their ground state (4 atoms, 6×6×6 k-mesh, 13×13×13 k-mesh for the density and further k-points of its own for the field's response): 1.8 min on 16 vCPUs (AMD EPYC).", "r²SCAN DFPT Γ-point phonons, permittivity and Born charges with their ground state (4 atoms, 9×9×9 k-mesh, further k-points of its own for the field's response): 39 s on 4 vCPUs (Intel Xeon).", "Together these used 31 vCPU-minutes."]}}